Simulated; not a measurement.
{"formula": "Li2BaGeTeSe3", "space_group": "Cm", "property": "relaxed structure and formation energy", "method": {"name": "r²SCAN+rVV10", "program": "dft"}, "notes": ["A learned potential took the relaxation's first steps, and DFT finished it. No distortion of lower symmetry was looked for, except any that an order of spins or orbitals brings, so the crystal may be unstable against one.", "The values with spin–orbit coupling rest on a further run, with no atom moved. All the others leave it out.", "The hull is built from a list of measured and predicted phases of these elements, in the same method. Most of those were relaxed by a learned potential and then loosely by DFT, which in a few left the potential's cell as it was.", "A label such as Se1 counts that element's sites, in the structure's order.", "Our list of phases has no other structure of this formula, so none was compared.", "The gap in r²SCAN+rVV10 is typically 20 to 30% too narrow, by our tests."], "structure": {"cell": {"a": 8.482, "b": 9.884, "c": 6.609, "beta": 129.01}, "sites": [["Li", "4b", 0, 0.237, 0], ["Ba", "2a", 0.4906, 0, 0.516], ["Ge", "2a", 0.9611, 0, 0.4766], ["Te", "2a", 0.3322, 0, 0.8945], ["Se", "2a", 0.9445, 0, 0.106], ["Se", "4b", 0.3076, 0.3046, 0.4892]], "relaxed_in": "r²SCAN+rVV10", "before_relaxation": {"source": "a calculated one from the Open Quantum Materials Database", "space_group": "Cm", "cell": {"a": 8.646, "b": 9.983, "c": 6.681, "beta": 129.68}, "sites": [["Li", "4b", 0, 0.2374, 0], ["Ba", "2a", 0.4934, 0, 0.5139], ["Ge", "2a", 0.9633, 0, 0.4753], ["Te", "2a", 0.3391, 0, 0.8931], ["Se", "2a", 0.9463, 0, 0.1026], ["Se", "4b", 0.3109, 0.304, 0.49]]}}, "values": {"formation_energy_eV_per_atom": -1.247, "energy_above_hull_meV_per_atom": 15, "cohesive_energy_eV_per_atom": 3.76, "band_gap_eV": 1.29, "gap_is_direct": true, "least_direct_gap_eV": 1.29, "density_g_per_cm3": 4.54, "volume_Å3_per_atom": 26.91, "magnetic_order": "none", "formation_energy_with_spin_orbit_eV_per_atom": -1.245, "band_gap_with_spin_orbit_eV": 1.27, "least_direct_gap_with_spin_orbit_eV": 1.27, "dimensions_of_bonding": 3, "is_polar": true, "nearest_neighbours_Å": {"Ge–Se": 2.36, "Ge–Te": 2.57, "Li–Se": 2.57, "Ba–Se": 3.34}, "neighbours": {"Li": "3 Se (1 at 2.57, 1 at 2.66 and 1 at 2.70 Å) and 1 Te at 2.83 Å [LiSe₃Te, with angles of 91 to 156°]", "Ba": "6 Se (3 at 3.34, 2 at 3.40 and 1 at 3.61 Å) and 2 Te at 3.43 and 3.51 Å [BaSe₆Te₂ triangular dodecahedron]", "Ge": "3 Se at 2.36 Å and 1 Te at 2.57 Å [GeSe₃Te tetrahedron]", "Te": "1 Ge at 2.57 Å, 2 Li at 2.83 Å and 2 Ba at 3.43 and 3.51 Å", "Se1": "1 Ge at 2.36 Å, 2 Li at 2.57 Å and 2 Ba at 3.34 and 3.61 Å", "Se2": "1 Ge at 2.36 Å, 2 Li at 2.66 and 2.70 Å and 2 Ba at 3.34 and 3.40 Å"}, "lowest_mixture_of_other_formulas": [{"formula": "Li2BaGeSe4", "space_group": "I-42m", "share_of_atoms": 0.667, "formation_energy_eV_per_atom": -1.338, "structure_is_from": "OQMD"}, {"formula": "Ba2Ge2Te5", "space_group": "Pna2_1", "share_of_atoms": 0.188, "formation_energy_eV_per_atom": -1.027, "structure_is_from": "the Materials Project"}, {"formula": "Li2Se", "space_group": "Fm-3m", "share_of_atoms": 0.125, "formation_energy_eV_per_atom": -1.42, "structure_is_from": "the Materials Project"}, {"formula": "Te", "share_of_atoms": 0.021}], "energy_above_that_mixture_meV_per_atom": 15}, "notes_on_the_results": {"notes": ["Through its 1 Te and 3 Se, Li shares edges with 4 Ba, and corners with 4 Li (Li–Se/Te–Li 131 to 147°) and 4 Ge. Through its 2 Te and 6 Se, Ba shares edges with 8 Li and 2 Ge, and corners with 8 Ba and 4 Ge. Through its 1 Te and 3 Se, Ge shares edges with 2 Ba, and corners with 8 Li and 4 Ba.", "The formation energy is relative to bcc Li, bcc Ba, diamond Ge, trigonal Te and trigonal Se.", "No moments survive from a start with parallel spins.", "The band gap is direct, at the zone-boundary point k = (1, 0, −0.5). Here k is in the reciprocal axes of the conventional cell."], "on_the_method": {"known_error": "On compounds with a large volume per atom in our tests, it missed measured formation enthalpies by 0.06 eV per atom and volumes by 1.7% on average. Its competing phases and elements may have used any of our builds. Put on one zero, their energies agreed within 0.13 meV per atom in nine of ten, but about one magnetic run in fifty ended in another state."}}, "run_times": {"relaxation_and_ground_state": ["The learned potential PET-MAD, first guess at the structure, which DFT may not use (8 atoms): 13 s on 4 vCPUs (AMD EPYC).", "r²SCAN+rVV10 single point, 3 runs (8 atoms): from 12 s (3×3×3 k-mesh) to 40 s (48 k-points, spin-polarised) on 4 vCPUs (Intel Xeon), summing to 83 s.", "r²SCAN+rVV10 relaxation (8 atoms, 48 k-points, 6 steps): 34 s on 4 vCPUs (Intel Xeon).", "r²SCAN+rVV10 single point with band energies (8 atoms, 48 k-points, bands at 91 k-points): 19 s on 16 vCPUs (Intel Xeon).", "r²SCAN+rVV10 single point with band energies (8 atoms, 48 k-points, bands at 5 k-points): 17 s on 4 vCPUs (Intel Xeon).", "r²SCAN+rVV10+SOC single point with band energies (8 atoms, 3×3×3 k-mesh, bands at 10 k-points): 11 s on 16 vCPUs (Intel Xeon).", "Together these used 18 vCPU-minutes."]}}